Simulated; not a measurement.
{"formula": "CsRbCu2ZrSe4", "space_group": "P2", "property": "orbital make-up of the electronic states", "method": {"name": "r²SCAN+rVV10, with Löwdin's projections of the states", "program": "our DFT code", "known_error": "In our tests on 61 crystals, our DFT code and VASP agreed within 0.05 eV on a centre and 1 point on a share nine times in ten, but another choice of orbitals often changes a share by 10 to 60% of itself, and typically moves a centre by 0.1 eV, or by 0.3 for an early metal's d and 0.7 for a metal's p."}, "notes": ["Our DFT code projects the states on free atoms' orbitals, made orthogonal by Löwdin's method, and our own script averages over energy, so counts and shares are approximate.", "A shell's centre is the mean energy of the middle 80% of its filled states, over all its element's atoms, and its marks are the means around their 10% and 90% points. Its count includes its share of the bonds, so a formally empty shell has one too.", "Energies are from the valence-band top, and states are counted down to −12 eV, or −17 for Cs 5p, Rb 4p, Zr 4d and Se 4p. A shell may have gaps between its marks, so its centre is a mean and needn't be a level. Weight in a distant band can pull a mark far out, and the centre too.", "The shares of the highest filled and the lowest empty state are means over any states that are degenerate with them. Those within 0.3 eV can differ, since a flatter band nearby can outweigh that state.", "The rest of the states lies in shells that aren't named, such as most elements' outer s, or in no orbital, as between the atoms. At the lowest empty state it is so large that the named shells are a poor description. Most metals' empty p shells aren't projected on, so their neighbours' counts and shares take in part of that weight.", "The empty d shell of Cs isn't projected on, so the other atoms' shares take in part of that weight.", "These states are calculated without spin–orbit coupling, which would split Cs 5p, Rb 4p and Se 4p.", "The remaining notes are on the crystal's structure and ground state.", "r²SCAN+rVV10 puts Cu's and Ag's filled d levels too high, so such a compound's gap is typically 0.6 to 1.1 eV too narrow, and can close."], "structure": {"cell": {"a": 5.895, "b": 5.897, "c": 7.626, "beta": 112.33}, "sites": [["Cs", "1a", 0, 0, 0], ["Rb", "1c", 0.5, 0.4851, 0], ["Cu", "1b", 0, 0.7427, 0.5], ["Cu", "1d", 0.5, 0.2419, 0.5], ["Zr", "1d", 0.5, 0.7412, 0.5], ["Se", "2e", 0.1492, 0.4881, 0.3048], ["Se", "2e", 0.3427, 0.995, 0.6958]], "relaxed_in": "r²SCAN+rVV10", "starting_structure": "a calculated one from the Open Quantum Materials Database"}, "values": {"filled_shells": {"Cs 5p": {"electrons_per_atom": 6.0, "centre_eV": -8.48, "lower_mark_eV": -8.5, "upper_mark_eV": -8.2}, "Rb 4p": {"electrons_per_atom": 6.0, "centre_eV": -11.31, "lower_mark_eV": -11.4, "upper_mark_eV": -11.2}, "Cu 3d": {"electrons_per_atom": 9.7, "centre_eV": -1.64, "lower_mark_eV": -3.1, "upper_mark_eV": -0.5}, "Zr 4d": {"electrons_per_atom": 3.0, "centre_eV": null, "lower_mark_eV": null, "upper_mark_eV": -0.7}, "Se 4p": {"electrons_per_atom": 4.8, "centre_eV": -2.48, "lower_mark_eV": -4.0, "upper_mark_eV": -0.5}}, "shares_within_0.3_eV_of_the_valence_band_top_percent": {"Se 4p": 50, "Cu 3d": 42, "Zr 4d": 4, "the rest": 4}, "shares_within_0.3_eV_of_the_conduction_band_bottom_percent": {"Zr 4d": 46, "Se 4p": 13, "Cu 3d": 2, "the rest": 38}, "shares_of_the_highest_filled_state_percent": {"Se 4p": 68, "Cu 3d": 30, "the rest": 2}, "shares_of_the_lowest_empty_state_percent": {"Zr 4d": 44, "Se 4p": 11, "Cu 3d": 1, "the rest": 43}}, "ground_state": {"method": "r²SCAN+rVV10", "program": "our DFT code", "energy_above_hull_meV_per_atom": 21, "magnetic_order": "none"}, "notes_on_the_results": {"notes": ["Part of Zr 4d lies far down, among the s bands, which pull its lower mark down to −8.2 eV, and can pull its centre too, which comes out at −2.52 eV, so neither is given as a value.", "The highest energy at which Cs 5p holds most of the states is −8.32 eV, and the next band begins 3.35 eV above that. The highest energy at which Rb 4p holds most of the states is −11.17 eV, and the next band begins 2.60 eV above that."]}, "run_times": {"this_property": ["Our DFT code, r²SCAN+rVV10 single point with density of states (9 atoms, 100 k-points, 800-point k-mesh for the density of states): 46 s on 16 vCPUs (AMD EPYC)."]}}